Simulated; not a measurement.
{"formula": "Au2NbGa", "space_group": "P4/mmm", "property": "plasma frequency and Fermi velocity", "method": {"name": "r²SCAN", "program": "The DFT code and BoltzTraP2 26.3.1", "known_error": "In our tests on 28 metals, its plasma frequencies missed the measured ones by 13% in the median and were mostly too high, most of all in the magnets Fe and FeSn, at 1.7 and 2.6 times the measured."}, "notes": ["BoltzTraP2 interpolated the bands from 276 irreducible k-points. The sums over the Fermi surface are at 300 K, without spin–orbit coupling. The plasma frequency is Drude's, unscreened. All electrons are taken to have one mean free path λ, which isn't calculated. Correlations that make electrons heavier are left out."], "structure": {"cell": {"a": 2.98, "c": 7.699}, "sites": [["Au", "2g", 0, 0, 0.2566], ["Nb", "1c", 0.5, 0.5, 0], ["Ga", "1d", 0.5, 0.5, 0.5]], "relaxed_in": "r²SCAN", "starting_structure": "a calculated one from the Alexandria database"}, "values": {"plasma_frequency_eV": 6.33, "rms_fermi_velocity_1e5_m_per_s": 7.77, "resistivity_times_mean_free_path_1e-16_ohm_m2": 10.0, "lowest_plasma_frequency_eV": 5.08, "highest_plasma_frequency_eV": 6.87, "resistivity_times_mean_free_path_along_best_axis_1e-16_ohm_m2": 8.49, "resistivity_times_mean_free_path_along_worst_axis_1e-16_ohm_m2": 15.7}, "ground_state": {"method": "r²SCAN", "program": "dft", "energy_above_hull_meV_per_atom": 120, "magnetic_order": "none"}, "notes_on_the_results": {"notes": ["The plasma frequency is 6.87 eV in the ab plane and 5.08 along c, with a root mean square of 6.33. On their own k-mesh, these sums have 0.43 states per eV and atom at the Fermi level.", "The resistivity times λ is 8.49 × 10⁻¹⁶ Ω m² in the ab plane and 15.7 along c, with a harmonic mean of 10.0."]}, "run_times": {"this_property": ["r²SCAN single point with band energies, 3 runs (4 atoms, 845 k-points): from 7 s (bands at 320 k-points) to 14 s (bands at 112 k-points) on 4 vCPUs, summing to 29 s.", "BoltzTraP2, band interpolation and Boltzmann transport, 2 runs (4 atoms, 3 bands): 11 s (112 irreducible k-points) and 15 s (276 irreducible k-points) on 4 vCPUs (AMD EPYC).", "Together these used 3.7 vCPU-minutes."]}}